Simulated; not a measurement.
{"material": "W on Cd₂SeTe(001)", "family": "semiconductors under one contact", "design": {"semiconductor": "Cd2SeTe", "face": "(001)", "contact": "W"}, "name": "W on Cd₂SeTe(001)", "semiconductor": "Cd2SeTe", "semiconductor_face": "(001)", "contact": "W", "contact_structure": "bcc", "contact_space_group": "Im-3m", "spin": "none, so any magnetic order is left out", "terminating_element": null, "segregated_element": null, "method": "Periodic cells of alternating semiconductor and contact, each with two interfaces and its own orientation of the contact, which takes the strain. The learned potential PET-MAD chose each cell's endings and arrangement. Our DFT code then relaxed all but the semiconductor's middle in r²SCAN (with that build's own PAW datasets, at 480 eV). That build's own runs of the bulk crystals set its energies and levels against tables of the crystals' lattices, energies of formation and HSE06 band edges. Those tables and the comparison with measurements were made beforehand, with older builds of our DFT code. A barrier joins r²SCAN's Fermi level to the bulk's HSE06 band edges through the electrostatic potential in that middle, with spin–orbit coupling in the valence edge. It and the interface energy are means of the cell's two interfaces. The interface energy is against the bulk semiconductor and the strained contact, whose strain energy is the learned potential's, at the chemical potentials given, which are in the middle of any range that is left free, and against the pure element for any added atoms. That with no reservoir has each cell at the potentials that favour it least, of those that the two crystals allow with the difference between the two mixed elements held as given. A relaxation has settled once its forces are under 0.12 eV/Å and the next step promises under 0.03 eV, or once they are under 0.35 eV/Å and two steps have gained under 0.03 eV.", "check_against_measurements": {"summary": "The calculated electron barriers were compared with 84 published values, for cleanly laid metals and a few silicides on 16 semiconductors, and their difference between two semiconductors under one contact was 0.42 eV off (root mean square), or 0.38 eV without two partly finished cases. Diamond, SiC, GaN and ZnO were then set aside, as their barriers had been 0.6 to 1.2 eV off in separate checks of changing the contact, and on the other eleven it was 0.30 eV off, against 0.58 eV for predicting none, with barriers that were 0.16 eV too low on average, and nearly 0.4 eV on ZnS, ZnTe and CdTe. The difference between two contacts on one III–V crystal was worse than predicting none, and so was that between two nitrides or other such compounds on Si or Ge. On Ge, counting a later comparison, six of the seven contacts that were calculated under 0.35 eV measure 0.49 to 0.60. The ordered alloys, InAs, GaSb, AlSb, AlP, BP, BAs, BeTe, CdSe, the polar faces of CdS, compound contacts on any of these but Si and Ge, hole barriers, interface energies and the effect of changing the face are unchecked.", "properties": {"electron barrier": {"bar": "missed, with an error in a change of 0.42 eV, against a bar of 0.40 and 1.50 for predicting no change, once two partly finished cases are counted", "least_change_taken_as_resolved": "0.45 eV"}}, "failed": {"a barrier's change between two contacts on one III–V crystal": "an error in a change of 0.22 eV, against a bar of 0.40 and 0.17 for predicting no change", "a barrier's change between two nitrides or other such compounds on Si or Ge": "an error in a change of 0.36 eV, against a bar of 0.40 and 0.26 for predicting no change"}}, "notes": ["every interface is clean and at 0 K; the search lets the outer 3 to 4 Å of each crystal mix, which for a reactive metal can take up most or all of the contact, as that may be only 11 Å thick", "the search is short and can miss the lowest arrangement, and the barriers have no image lowering or band bending", "the k-mesh is shifted to leave out the zone's centre, so states at a band's very edge aren't sampled; a negative barrier means that the Fermi level lies in the band, and its size is rough", "VASP supplied the band edges' small steps from the k-mesh to the true extrema, and the spin–orbit shift", "the two mixed elements' chemical potentials differ as the energies of formation of CdSe and CdTe do, or as nearly as the contact allows", "Cd₂SeTe is an ordered crystal, which stands for the alloy with equal parts", "a parent compound's calculated gap is 0.2 to 0.4 eV too narrow, so this crystal's is probably narrower than the real alloy's"], "caution": "Some of these results are doubtful; see the notes after them.", "electron_barrier_eV": 0.4, "hole_barrier_eV": 0.7, "hse06_band_gap_eV": 1.1, "interface_energy_J_per_m2": null, "interface_energy_with_no_reservoir_J_per_m2": null, "values_are": "means over the cells", "cells_without_a_result": 0, "barrier_standard_error_eV": 0.14, "barrier_standard_error_is": "from the difference between a cell's two interfaces", "chemical_potentials_against_the_elements_eV": {"Cd": -0.55, "Se": -0.95, "Te": -0.55, "W": 0.0}, "cells": [{"contact_face": "(100)", "contact_strains_percent": [0.4, 0.4], "area_angstrom2": 40.5, "formula": "Cd15Se10Te11W32", "electron_barrier_eV": 0.54, "hole_barrier_eV": 0.56, "interface_energy_J_per_m2": null, "rough_electron_barriers_at_the_semiconductors_upper_and_lower_faces_from_the_field_in_its_middle_eV": [0.61, 0.47], "depth_of_the_deepest_atom_whose_bonding_differs_from_the_bulks_angstrom": 3.6, "k_mesh": [4, 4, 1], "largest_force_eV_per_angstrom": 0.073, "relaxation_settled": true, "thickest_mixed_layer_angstrom": 0.0, "contact_atoms": 32, "contact_atoms_over_3.6_angstrom_from_the_semiconductors": 19, "structure_from_the_learned_potential": {"lattice_angstrom": [[4.5, 4.501, 0.0], [-4.5, 4.501, 0.0], [0.56, -3.246, 40.903]], "species": ["W", "W", "W", "W", "W", "W", "W", "W", "W", "W", "W", "W", "Se", "Te", "Te", "Te", "Cd", "Cd", "Se", "Se", "Cd", "Cd", "Te", "Te", "Cd", "Cd", "Se", "Se", "Cd", "Cd", "Te", "Te", "Cd", "Cd", "Se", "Se", "Cd", "Cd", "Te", "Te", "Cd", "Cd", "Se", "Se", "Cd", "Te", "Te", "Se", "W", "W", "W", "W", "W", "W", "W", "W", "W", "W", "W", "W", "W", "W", "W", "W", "W", "W", "W", "W"], "cartesian_positions_angstrom": [[-0.553, 5.574, -17.035], [1.697, 7.826, -17.038], [3.954, 5.568, -17.035], [1.704, 3.316, -17.035], [1.701, 5.573, -15.439], [-0.549, 3.324, -15.445], [-0.547, 7.824, -15.436], [-2.798, 5.573, -15.438], [1.707, 7.82, -13.912], [-0.556, 5.574, -13.899], [3.952, 5.575, -13.904], [1.706, 3.31, -13.896], [1.702, 5.569, -12.536], [-0.538, 3.325, -12.218], [0.539, 8.915, -11.657], [-1.659, 6.704, -11.593], [0.001, 0.753, -8.9], [-0.034, 3.512, -9.093], [2.188, 4.49, -7.841], [-2.196, 4.5, -7.791], [-2.25, 6.751, -6.324], [2.25, 6.751, -6.324], [-0.0, 6.751, -4.631], [0.0, 2.25, -4.631], [0.0, 0.0, -2.94], [0.0, 4.501, -2.94], [2.25, 4.501, -1.47], [-2.25, 4.501, -1.47], [-2.25, 6.751, 0.0], [2.25, 6.751, 0.0], [-0.0, 6.751, 1.693], [0.0, 2.25, 1.693], [0.0, 0.0, 3.384], [0.0, 4.501, 3.384], [2.25, 4.501, 4.854], [-2.25, 4.501, 4.854], [-2.25, 6.751, 6.324], [2.25, 6.751, 6.324], [0.006, 6.743, 8.01], [-0.006, 2.244, 8.01], [0.032, 4.492, 9.716], [4.48, 4.492, 9.713], [-2.245, 4.704, 11.169], [2.256, 4.3, 11.238], [-2.247, 2.257, 11.659], [0.044, 6.803, 14.222], [-0.017, 2.302, 14.213], [-2.236, 4.58, 14.699], [0.044, 0.067, 16.033], [-0.013, 4.562, 16.034], [-2.23, 2.346, 16.039], [2.264, 2.295, 16.04], [2.263, 4.574, 17.498], [0.021, 2.32, 17.57], [0.008, 6.822, 17.568], [-2.235, 4.572, 17.575], [0.002, 0.071, 19.145], [0.021, 4.572, 19.145], [-2.239, 2.312, 19.146], [2.262, 2.33, 19.148], [2.262, 4.572, 20.698], [0.011, 6.824, 20.71], [0.012, 2.322, 20.71], [-2.239, 4.574, 20.709], [0.011, 4.574, 22.301], [2.261, 2.323, 22.307], [-2.239, 2.324, 22.299], [0.012, 0.074, 22.306]]}, "structure_relaxed_in_r2scan": {"lattice_angstrom": [[4.5, 4.501, 0.0], [-4.5, 4.501, 0.0], [0.556, -3.248, 40.928]], "species": ["W", "W", "W", "W", "W", "W", "W", "W", "W", "W", "W", "W", "Se", "Te", "Te", "Te", "Cd", "Cd", "Se", "Se", "Cd", "Cd", "Te", "Te", "Cd", "Cd", "Se", "Se", "Cd", "Cd", "Te", "Te", "Cd", "Cd", "Se", "Se", "Cd", "Cd", "Te", "Te", "Cd", "Cd", "Se", "Se", "Cd", "Te", "Te", "Se", "W", "W", "W", "W", "W", "W", "W", "W", "W", "W", "W", "W", "W", "W", "W", "W", "W", "W", "W", "W"], "cartesian_positions_angstrom": [[-0.54, 5.563, -17.058], [1.709, 7.814, -17.06], [3.957, 5.564, -17.056], [1.708, 3.315, -17.062], [1.711, 5.564, -15.456], [-0.541, 3.313, -15.454], [-0.542, 7.814, -15.486], [-2.791, 5.563, -15.48], [1.702, 7.81, -13.942], [-0.542, 5.574, -13.94], [3.966, 5.552, -13.932], [1.723, 3.305, -13.936], [1.712, 5.559, -12.552], [-0.535, 3.316, -12.287], [0.53, 8.877, -11.678], [-1.632, 6.707, -11.664], [-0.009, 0.792, -8.848], [-0.035, 3.52, -9.003], [2.187, 4.495, -7.826], [-2.214, 4.503, -7.778], [-2.25, 6.751, -6.324], [2.25, 6.751, -6.324], [0.0, 6.751, -4.631], [0.0, 2.25, -4.631], [0.0, 0.0, -2.94], [0.0, 4.501, -2.94], [2.25, 4.501, -1.47], [-2.25, 4.501, -1.47], [-2.25, 6.751, 0.0], [2.25, 6.751, 0.0], [0.0, 6.751, 1.693], [0.0, 2.25, 1.693], [0.0, 0.0, 3.384], [0.0, 4.501, 3.384], [2.25, 4.501, 4.854], [-2.25, 4.501, 4.854], [-2.25, 6.751, 6.324], [2.25, 6.751, 6.324], [0.007, 6.747, 8.017], [-0.006, 2.246, 8.018], [0.041, 4.496, 9.722], [4.468, 4.494, 9.722], [-2.246, 4.715, 11.174], [2.254, 4.304, 11.263], [-2.235, 2.265, 11.602], [0.038, 6.802, 14.205], [-0.022, 2.293, 14.187], [-2.238, 4.578, 14.724], [0.009, 0.068, 16.023], [0.014, 4.559, 16.018], [-2.234, 2.322, 16.022], [2.256, 2.322, 16.028], [2.264, 4.572, 17.526], [0.02, 2.317, 17.563], [0.005, 6.818, 17.558], [-2.238, 4.568, 17.541], [0.016, 0.067, 19.135], [0.011, 4.569, 19.126], [-2.238, 2.319, 19.124], [2.264, 2.313, 19.138], [2.263, 4.568, 20.712], [0.014, 6.817, 20.712], [0.012, 2.316, 20.711], [-2.236, 4.567, 20.713], [0.014, 4.567, 22.283], [2.264, 2.316, 22.301], [-2.237, 2.317, 22.283], [0.014, 0.067, 22.299]]}}, {"contact_face": "(110)", "contact_strains_percent": [6.5, 0.4], "area_angstrom2": 60.8, "formula": "Cd24Se15Te13W56", "electron_barrier_eV": 0.39, "hole_barrier_eV": 0.71, "interface_energy_J_per_m2": null, "rough_electron_barriers_at_the_semiconductors_upper_and_lower_faces_from_the_field_in_its_middle_eV": [0.72, 0.05], "depth_of_the_deepest_atom_whose_bonding_differs_from_the_bulks_angstrom": 4.7, "k_mesh": [4, 4, 1], "largest_force_eV_per_angstrom": 0.078, "relaxation_settled": true, "thickest_mixed_layer_angstrom": 0.0, "contact_atoms": 56, "contact_atoms_over_3.6_angstrom_from_the_semiconductors": 40, "structure_from_the_learned_potential": {"lattice_angstrom": [[4.5, 4.501, 0.0], [-9.0, 4.501, 0.0], [-3.077, 1.467, 41.846]], "species": ["W", "W", "W", "W", "W", "W", "W", "W", "W", "W", "W", "W", "W", "W", "W", "W", "Se", "Se", "Se", "Te", "Cd", "Cd", "Cd", "Te", "Te", "Te", "Cd", "Cd", "Cd", "Se", "Se", "Se", "Cd", "Cd", "Cd", "Te", "Te", "Te", "Cd", "Cd", "Cd", "Se", "Se", "Se", "Cd", "Cd", "Cd", "Te", "Te", "Te", "Cd", "Cd", "Cd", "Se", "Se", "Se", "Cd", "Cd", "Cd", "Te", "Te", "Te", "Cd", "Cd", "Cd", "Se", "Se", "Se", "W", "W", "W", "W", "W", "W", "W", "W", "W", "W", "W", "W", "W", "W", "W", "W", "W", "W", "W", "W", "W", "W", "W", "W", "W", "W", "W", "W", "W", "W", "W", "W", "W", "W", "W", "W", "W", "W", "W", "W"], "cartesian_positions_angstrom": [[-1.6, 5.679, -18.392], [-3.847, 3.427, -18.388], [-1.044, 2.876, -18.345], [1.217, 5.114, -18.317], [-4.392, 6.22, -18.309], [4.027, 4.547, -18.305], [1.786, 2.295, -18.304], [-6.659, 3.983, -18.28], [-0.438, 6.77, -16.245], [-2.666, 4.5, -16.246], [0.569, 1.256, -16.229], [2.951, 3.376, -16.218], [0.099, 4.006, -16.137], [-2.179, 1.756, -16.124], [-5.529, 5.075, -16.083], [-3.267, 7.368, -16.078], [-1.865, 5.934, -14.341], [-4.069, 3.668, -14.342], [-7.35, 4.675, -14.2], [1.8, 4.542, -13.927], [-5.092, 6.813, -13.71], [-0.535, 2.316, -13.681], [-2.082, 6.685, -11.41], [0.27, 2.297, -11.045], [-4.728, 6.694, -10.961], [-3.978, 2.242, -10.911], [-0.13, 0.129, -9.372], [-0.002, 4.476, -9.297], [-4.543, 4.361, -9.174], [-6.838, 4.488, -7.848], [2.242, 4.49, -7.789], [-2.242, 4.523, -7.809], [-2.25, 6.751, -6.324], [-6.75, 6.751, -6.324], [-2.25, 2.25, -6.324], [-0.0, 6.751, -4.631], [-4.5, 6.751, -4.631], [0.0, 2.25, -4.631], [-4.5, 4.501, -2.94], [0.0, 0.0, -2.94], [-0.0, 4.501, -2.94], [-6.75, 4.501, -1.47], [2.25, 4.501, -1.47], [-2.25, 4.501, -1.47], [-2.25, 6.751, 0.0], [-6.75, 6.751, 0.0], [-2.25, 2.25, 0.0], [-0.0, 6.751, 1.693], [-4.5, 6.751, 1.693], [0.0, 2.25, 1.693], [-4.5, 4.501, 3.384], [0.0, 0.0, 3.384], [-0.0, 4.501, 3.384], [-6.75, 4.501, 4.854], [2.25, 4.501, 4.854], [-2.25, 4.501, 4.854], [-2.25, 6.751, 6.324], [-6.75, 6.751, 6.324], [-2.25, 2.25, 6.324], [0.056, 7.076, 8.041], [-4.515, 6.939, 8.014], [-0.025, 2.356, 7.975], [4.3, 4.794, 9.9], [-4.569, 4.85, 9.964], [1.045, 5.784, 10.236], [-1.504, 4.003, 10.718], [2.102, 2.554, 10.712], [-2.404, 7.294, 10.732], [2.622, 4.366, 12.505], [-2.949, 5.444, 12.5], [0.371, 2.091, 12.551], [-5.167, 3.172, 12.581], [-2.414, 2.613, 12.639], [-5.677, 5.934, 12.623], [-3.642, 8.385, 12.63], [-0.161, 4.893, 12.701], [-4.663, 7.143, 14.711], [-6.912, 4.897, 14.717], [-1.857, 6.592, 14.72], [1.525, 3.186, 14.718], [-1.302, 3.766, 14.77], [-4.081, 4.318, 14.758], [-0.748, 0.96, 14.763], [0.968, 6.007, 14.803], [2.65, 4.319, 16.934], [-3.54, 8.265, 16.933], [0.395, 2.074, 16.931], [-0.169, 4.888, 16.954], [-5.235, 3.208, 16.935], [-5.795, 6.018, 16.933], [-2.421, 2.638, 16.959], [-2.984, 5.458, 16.931], [-0.734, 0.951, 19.133], [-6.922, 4.892, 19.118], [1.516, 3.202, 19.139], [0.954, 6.015, 19.141], [-4.108, 4.329, 19.13], [-4.671, 7.142, 19.119], [-1.295, 3.765, 19.143], [-1.858, 6.579, 19.131], [0.385, 2.084, 21.335], [-5.799, 6.018, 21.306], [2.632, 4.335, 21.335], [-2.418, 2.635, 21.33], [-2.978, 5.448, 21.326], [-3.552, 8.27, 21.31], [-0.172, 4.89, 21.331], [-5.229, 3.198, 21.325]]}, "structure_relaxed_in_r2scan": {"lattice_angstrom": [[4.5, 4.501, 0.0], [-9.0, 4.501, 0.0], [-3.086, 1.476, 41.814]], "species": ["W", "W", "W", "W", "W", "W", "W", "W", "W", "W", "W", "W", "W", "W", "W", "W", "Se", "Se", "Se", "Te", "Cd", "Cd", "Cd", "Te", "Te", "Te", "Cd", "Cd", "Cd", "Se", "Se", "Se", "Cd", "Cd", "Cd", "Te", "Te", "Te", "Cd", "Cd", "Cd", "Se", "Se", "Se", "Cd", "Cd", "Cd", "Te", "Te", "Te", "Cd", "Cd", "Cd", "Se", "Se", "Se", "Cd", "Cd", "Cd", "Te", "Te", "Te", "Cd", "Cd", "Cd", "Se", "Se", "Se", "W", "W", "W", "W", "W", "W", "W", "W", "W", "W", "W", "W", "W", "W", "W", "W", "W", "W", "W", "W", "W", "W", "W", "W", "W", "W", "W", "W", "W", "W", "W", "W", "W", "W", "W", "W", "W", "W", "W", "W"], "cartesian_positions_angstrom": [[-1.574, 5.658, -18.337], [-3.825, 3.404, -18.338], [-1.028, 2.859, -18.343], [1.234, 5.098, -18.308], [-4.37, 6.197, -18.301], [4.059, 4.518, -18.3], [1.818, 2.274, -18.3], [-6.63, 3.952, -18.26], [-0.415, 6.754, -16.191], [-2.621, 4.448, -16.192], [0.575, 1.256, -16.24], [2.972, 3.366, -16.202], [0.143, 3.961, -16.141], [-2.115, 1.695, -16.135], [-5.531, 5.082, -16.078], [-3.28, 7.359, -16.066], [-1.932, 5.977, -14.307], [-4.154, 3.762, -14.306], [-7.386, 4.687, -14.234], [1.784, 4.565, -13.931], [-5.082, 6.821, -13.704], [-0.636, 2.426, -13.718], [-2.081, 6.684, -11.374], [0.272, 2.296, -11.081], [-4.733, 6.686, -10.936], [-3.972, 2.262, -10.88], [-0.146, 0.139, -9.385], [0.011, 4.462, -9.309], [-4.55, 4.352, -9.116], [-6.862, 4.492, -7.834], [2.24, 4.489, -7.779], [-2.225, 4.523, -7.797], [-2.25, 6.751, -6.324], [-6.75, 6.751, -6.324], [-2.25, 2.25, -6.324], [0.0, 6.751, -4.631], [-4.5, 6.751, -4.631], [0.0, 2.25, -4.631], [-4.5, 4.501, -2.94], [0.0, 0.0, -2.94], [0.0, 4.501, -2.94], [-6.75, 4.501, -1.47], [2.25, 4.501, -1.47], [-2.25, 4.501, -1.47], [-2.25, 6.751, 0.0], [-6.75, 6.751, 0.0], [-2.25, 2.25, 0.0], [0.0, 6.751, 1.693], [-4.5, 6.751, 1.693], [0.0, 2.25, 1.693], [-4.5, 4.501, 3.384], [0.0, 0.0, 3.384], [0.0, 4.501, 3.384], [-6.75, 4.501, 4.854], [2.25, 4.501, 4.854], [-2.25, 4.501, 4.854], [-2.25, 6.751, 6.324], [-6.75, 6.751, 6.324], [-2.25, 2.25, 6.324], [0.052, 7.088, 8.041], [-4.517, 6.997, 8.006], [-0.021, 2.411, 7.981], [4.259, 4.839, 9.917], [-4.532, 4.887, 9.936], [1.04, 5.785, 10.259], [-1.607, 4.042, 10.707], [2.109, 2.542, 10.742], [-2.401, 7.308, 10.767], [2.636, 4.353, 12.519], [-2.98, 5.447, 12.498], [0.382, 2.059, 12.559], [-5.184, 3.189, 12.605], [-2.42, 2.58, 12.648], [-5.662, 5.922, 12.628], [-3.644, 8.388, 12.64], [-0.171, 4.848, 12.691], [-4.654, 7.13, 14.723], [-6.918, 4.896, 14.733], [-1.848, 6.586, 14.718], [1.529, 3.172, 14.713], [-1.302, 3.757, 14.77], [-4.064, 4.306, 14.768], [-0.753, 0.965, 14.777], [0.971, 5.996, 14.793], [2.66, 4.313, 16.937], [-3.539, 8.263, 16.931], [0.395, 2.074, 16.935], [-0.157, 4.873, 16.946], [-5.23, 3.202, 16.932], [-5.791, 6.014, 16.935], [-2.415, 2.63, 16.966], [-2.977, 5.45, 16.932], [-0.725, 0.943, 19.131], [-6.916, 4.886, 19.113], [1.522, 3.194, 19.144], [0.963, 6.006, 19.131], [-4.1, 4.322, 19.122], [-4.664, 7.134, 19.12], [-1.288, 3.761, 19.139], [-1.852, 6.576, 19.119], [0.397, 2.078, 21.332], [-5.782, 5.999, 21.296], [2.645, 4.322, 21.329], [-2.412, 2.635, 21.317], [-2.969, 5.442, 21.316], [-3.541, 8.263, 21.304], [-0.166, 4.889, 21.318], [-5.224, 3.188, 21.311]]}}, {"contact_face": "(110)", "contact_strains_percent": [0.4, -5.3], "area_angstrom2": 81.0, "formula": "Cd32Se21Te16W72", "electron_barrier_eV": 0.27, "hole_barrier_eV": 0.83, "interface_energy_J_per_m2": null, "rough_electron_barriers_at_the_semiconductors_upper_and_lower_faces_from_the_field_in_its_middle_eV": [0.02, 0.51], "depth_of_the_deepest_atom_whose_bonding_differs_from_the_bulks_angstrom": 4.8, "k_mesh": [4, 4, 1], "largest_force_eV_per_angstrom": 0.106, "relaxation_settled": true, "thickest_mixed_layer_angstrom": 0.0, "contact_atoms": 72, "contact_atoms_over_3.6_angstrom_from_the_semiconductors": 48, "structure_from_the_learned_potential": {"lattice_angstrom": [[9.0, 0.0, 0.0], [0.0, 9.002, 0.0], [1.999, 4.447, 40.225]], "species": ["W", "W", "W", "W", "W", "W", "W", "W", "W", "W", "W", "W", "W", "W", "W", "W", "W", "W", "W", "W", "W", "W", "W", "W", "Se", "Se", "Se", "Se", "Cd", "Cd", "Cd", "Cd", "Te", "Te", "Te", "Te", "Cd", "Cd", "Cd", "Cd", "Se", "Se", "Se", "Se", "Cd", "Cd", "Cd", "Cd", "Te", "Te", "Te", "Te", "Cd", "Cd", "Cd", "Cd", "Se", "Se", "Se", "Se", "Cd", "Cd", "Cd", "Cd", "Te", "Te", "Te", "Te", "Cd", "Cd", "Cd", "Cd", "Se", "Se", "Se", "Se", "Cd", "Cd", "Cd", "Cd", "Te", "Te", "Te", "Te", "Cd", "Cd", "Cd", "Cd", "Se", "Se", "Se", "Se", "Se", "W", "W", "W", "W", "W", "W", "W", "W", "W", "W", "W", "W", "W", "W", "W", "W", "W", "W", "W", "W", "W", "W", "W", "W", "W", "W", "W", "W", "W", "W", "W", "W", "W", "W", "W", "W", "W", "W", "W", "W", "W", "W", "W", "W", "W", "W", "W", "W"], "cartesian_positions_angstrom": [[3.384, 1.491, -17.864], [7.885, 1.491, -17.865], [5.636, 5.992, -17.864], [1.136, 5.992, -17.863], [1.127, -0.006, -17.868], [5.638, 2.999, -17.863], [5.627, -0.006, -17.867], [1.137, 2.998, -17.864], [7.884, 7.499, -17.864], [3.384, 7.499, -17.864], [7.896, 4.495, -17.866], [3.395, 4.495, -17.867], [3.38, -0.004, -15.626], [7.88, -0.004, -15.626], [5.642, 4.499, -15.624], [1.142, 4.499, -15.624], [1.163, 1.506, -15.584], [5.663, 1.506, -15.583], [7.859, 6.007, -15.584], [3.359, 6.007, -15.584], [5.662, 7.489, -15.582], [1.162, 7.489, -15.583], [7.862, 2.987, -15.584], [3.362, 2.987, -15.584], [4.91, 9.0, -13.627], [0.41, 9.0, -13.627], [4.11, 4.496, -13.626], [8.611, 4.496, -13.626], [6.754, 2.252, -12.858], [2.254, 2.252, -12.858], [2.254, 6.746, -12.857], [6.754, 6.746, -12.857], [8.999, 2.25, -10.98], [4.499, 2.25, -10.98], [4.496, 6.753, -10.979], [8.997, 6.753, -10.979], [4.53, 9.002, -9.284], [4.462, 4.501, -9.286], [0.03, 9.002, -9.284], [8.962, 4.501, -9.286], [6.773, 9.002, -7.804], [6.718, 4.5, -7.805], [2.273, -0.0, -7.804], [2.217, 4.5, -7.805], [6.75, 6.751, -6.324], [6.75, 2.25, -6.324], [2.25, 6.751, -6.324], [2.25, 2.25, -6.324], [0.0, 6.751, -4.631], [0.0, 2.25, -4.631], [4.5, 6.751, -4.631], [4.5, 2.25, -4.631], [0.0, 0.0, -2.94], [0.0, 4.501, -2.94], [4.5, 0.0, -2.94], [4.5, 4.501, -2.94], [6.75, 9.002, -1.47], [6.75, 4.501, -1.47], [2.25, 0.0, -1.47], [2.25, 4.501, -1.47], [6.75, 6.751, 0.0], [6.75, 2.25, 0.0], [2.25, 6.751, 0.0], [2.25, 2.25, 0.0], [0.0, 6.751, 1.693], [0.0, 2.25, 1.693], [4.5, 6.751, 1.693], [4.5, 2.25, 1.693], [0.0, 0.0, 3.384], [0.0, 4.501, 3.384], [4.5, 0.0, 3.384], [4.5, 4.501, 3.384], [6.75, 9.002, 4.854], [6.75, 4.501, 4.854], [2.25, 0.0, 4.854], [2.25, 4.501, 4.854], [6.75, 6.751, 6.324], [6.75, 2.25, 6.324], [2.25, 6.751, 6.324], [2.25, 2.25, 6.324], [-0.064, 6.72, 8.179], [0.004, 2.648, 8.0], [4.509, 6.285, 7.887], [4.471, 2.226, 8.091], [4.689, 8.676, 9.12], [0.2, 0.267, 9.26], [8.051, 5.998, 10.749], [4.002, 2.89, 10.729], [2.418, 9.046, 11.13], [6.876, 8.817, 11.147], [1.359, 4.231, 11.224], [6.941, 3.113, 11.219], [4.143, 5.998, 11.246], [3.156, 4.459, 13.128], [7.652, 1.443, 13.109], [3.128, 7.428, 13.122], [0.85, 5.934, 13.226], [7.653, 7.457, 13.241], [3.138, 1.428, 13.247], [0.873, 8.943, 13.249], [7.616, 4.434, 13.273], [5.35, 2.935, 13.28], [5.372, 8.948, 13.286], [0.876, 2.908, 13.297], [5.466, 5.939, 13.338], [3.135, 5.933, 15.472], [0.893, 4.438, 15.486], [5.387, 1.437, 15.49], [0.891, 7.439, 15.49], [5.378, 7.446, 15.504], [3.124, 8.935, 15.499], [3.128, 2.944, 15.508], [7.632, 8.943, 15.512], [7.635, 2.926, 15.516], [0.874, 1.419, 15.518], [5.385, 4.432, 15.522], [7.652, 5.945, 15.548], [5.38, 5.939, 17.795], [0.891, 5.939, 17.789], [7.634, 7.44, 17.789], [5.38, 8.939, 17.795], [3.134, 7.437, 17.781], [0.886, 8.938, 17.788], [7.631, 1.437, 17.79], [5.383, 2.937, 17.793], [3.135, 1.437, 17.783], [0.883, 2.938, 17.793], [7.639, 4.437, 17.794], [3.13, 4.439, 17.781], [5.384, 7.44, 20.078], [0.885, 7.44, 20.075], [7.637, 8.941, 20.082], [5.383, 1.44, 20.077], [3.135, 8.94, 20.08], [0.886, 1.44, 20.078], [7.634, 2.938, 20.079], [5.381, 4.44, 20.079], [3.133, 2.939, 20.077], [0.883, 4.44, 20.079], [7.634, 5.941, 20.08], [3.134, 5.941, 20.075]]}, "structure_relaxed_in_r2scan": {"lattice_angstrom": [[9.0, 0.0, 0.0], [0.0, 9.002, 0.0], [2.01, 4.44, 40.234]], "species": ["W", "W", "W", "W", "W", "W", "W", "W", "W", "W", "W", "W", "W", "W", "W", "W", "W", "W", "W", "W", "W", "W", "W", "W", "Se", "Se", "Se", "Se", "Cd", "Cd", "Cd", "Cd", "Te", "Te", "Te", "Te", "Cd", "Cd", "Cd", "Cd", "Se", "Se", "Se", "Se", "Cd", "Cd", "Cd", "Cd", "Te", "Te", "Te", "Te", "Cd", "Cd", "Cd", "Cd", "Se", "Se", "Se", "Se", "Cd", "Cd", "Cd", "Cd", "Te", "Te", "Te", "Te", "Cd", "Cd", "Cd", "Cd", "Se", "Se", "Se", "Se", "Cd", "Cd", "Cd", "Cd", "Te", "Te", "Te", "Te", "Cd", "Cd", "Cd", "Cd", "Se", "Se", "Se", "Se", "Se", "W", "W", "W", "W", "W", "W", "W", "W", "W", "W", "W", "W", "W", "W", "W", "W", "W", "W", "W", "W", "W", "W", "W", "W", "W", "W", "W", "W", "W", "W", "W", "W", "W", "W", "W", "W", "W", "W", "W", "W", "W", "W", "W", "W", "W", "W", "W", "W"], "cartesian_positions_angstrom": [[3.376, 1.496, -17.879], [7.882, 1.495, -17.883], [5.642, 5.997, -17.878], [1.141, 5.996, -17.88], [1.118, -0.007, -17.886], [5.64, 2.998, -17.88], [5.617, -0.004, -17.886], [1.14, 2.995, -17.885], [7.881, 7.499, -17.881], [3.381, 7.5, -17.878], [7.901, 4.498, -17.886], [3.402, 4.498, -17.886], [3.379, -0.004, -15.661], [7.88, -0.006, -15.666], [5.642, 4.497, -15.657], [1.143, 4.5, -15.66], [1.174, 1.512, -15.59], [5.678, 1.509, -15.593], [7.844, 6.012, -15.594], [3.345, 6.012, -15.589], [5.673, 7.486, -15.589], [1.175, 7.488, -15.591], [7.848, 2.985, -15.595], [3.344, 2.987, -15.596], [4.912, 9.005, -13.64], [0.411, 9.004, -13.642], [4.119, 4.497, -13.641], [8.619, 4.501, -13.644], [6.756, 2.253, -12.859], [2.26, 2.249, -12.857], [2.253, 6.748, -12.857], [6.754, 6.75, -12.857], [9.003, 2.251, -10.947], [4.503, 2.25, -10.943], [4.5, 6.75, -10.945], [9.0, 6.75, -10.946], [4.543, 9.0, -9.254], [4.45, 4.501, -9.254], [0.042, 9.002, -9.256], [8.95, 4.5, -9.255], [6.784, 9.001, -7.778], [6.711, 4.501, -7.778], [2.283, -0.0, -7.778], [2.21, 4.501, -7.778], [6.75, 6.751, -6.324], [6.75, 2.25, -6.324], [2.25, 6.751, -6.324], [2.25, 2.25, -6.324], [0.0, 6.751, -4.631], [0.0, 2.25, -4.631], [4.5, 6.751, -4.631], [4.5, 2.25, -4.631], [0.0, 0.0, -2.94], [0.0, 4.501, -2.94], [4.5, 0.0, -2.94], [4.5, 4.501, -2.94], [6.75, 9.002, -1.47], [6.75, 4.501, -1.47], [2.25, 0.0, -1.47], [2.25, 4.501, -1.47], [6.75, 6.751, 0.0], [6.75, 2.25, 0.0], [2.25, 6.751, 0.0], [2.25, 2.25, 0.0], [0.0, 6.751, 1.693], [0.0, 2.25, 1.693], [4.5, 6.751, 1.693], [4.5, 2.25, 1.693], [0.0, 0.0, 3.384], [0.0, 4.501, 3.384], [4.5, 0.0, 3.384], [4.5, 4.501, 3.384], [6.75, 9.002, 4.854], [6.75, 4.501, 4.854], [2.25, 0.0, 4.854], [2.25, 4.501, 4.854], [6.75, 6.751, 6.324], [6.75, 2.25, 6.324], [2.25, 6.751, 6.324], [2.25, 2.25, 6.324], [-0.055, 6.741, 8.15], [0.001, 2.671, 7.992], [4.507, 6.268, 7.89], [4.47, 2.218, 8.082], [4.65, 8.663, 9.159], [0.152, 0.289, 9.288], [8.137, 6.043, 10.777], [3.968, 2.856, 10.744], [2.369, 9.056, 11.119], [6.838, 8.798, 11.132], [1.372, 4.236, 11.223], [6.949, 3.114, 11.207], [4.14, 6.011, 11.271], [3.146, 4.46, 13.169], [7.636, 1.432, 13.097], [3.141, 7.454, 13.151], [0.841, 5.938, 13.233], [7.662, 7.463, 13.244], [3.149, 1.429, 13.237], [0.88, 8.941, 13.244], [7.597, 4.424, 13.278], [5.336, 2.935, 13.256], [5.362, 8.953, 13.314], [0.885, 2.892, 13.278], [5.482, 5.955, 13.327], [3.139, 5.94, 15.477], [0.898, 4.437, 15.492], [5.393, 1.44, 15.494], [0.899, 7.437, 15.496], [5.378, 7.441, 15.513], [3.136, 8.939, 15.504], [3.132, 2.941, 15.513], [7.643, 8.94, 15.511], [7.654, 2.934, 15.498], [0.879, 1.422, 15.517], [5.391, 4.43, 15.511], [7.674, 5.942, 15.548], [5.393, 5.935, 17.79], [0.898, 5.937, 17.795], [7.642, 7.439, 17.787], [5.386, 8.94, 17.798], [3.142, 7.432, 17.792], [0.89, 8.937, 17.79], [7.64, 1.438, 17.798], [5.398, 2.936, 17.789], [3.145, 1.432, 17.778], [0.89, 2.939, 17.791], [7.64, 4.436, 17.786], [3.138, 4.434, 17.784], [5.398, 7.436, 20.072], [0.891, 7.438, 20.065], [7.646, 8.937, 20.065], [5.391, 1.436, 20.071], [3.141, 8.936, 20.068], [0.895, 1.436, 20.07], [7.644, 2.933, 20.073], [5.392, 4.436, 20.063], [3.143, 2.936, 20.069], [0.891, 4.437, 20.064], [7.642, 5.937, 20.073], [3.146, 5.938, 20.07]]}}], "notes_on_the_results": {"why_null": "Values of interface_energy_J_per_m2 and interface_energy_with_no_reservoir_J_per_m2 that aren't known to be sound are left out.", "notes": ["in cells 1, 2 and 3 the two interfaces together are rich in the semiconductor's anions, as the search could choose among a face's endings and add atoms; a real contact with fewer to draw on could have another barrier", "at electron barriers under 0.14 eV the Fermi level is inside r²SCAN's own conduction band, whose electrons may hold the barrier up", "the search could add or remove atoms at the chemical potentials given, as if from a reservoir", "along (001) this ordered alloy is a stack of pure planes, and the search tried only three of each face's four endings, so which parent compound's layer meets the contact, and a surplus of up to a plane, may come from that limit or from only a slight preference"]}, "run_times": ["structure search with the learned potential PET-MAD, 4 runs (68 to 141 atoms): 260 to 606 s each on 16 vCPUs (AMD EPYC, Intel Xeon).", "r²SCAN relaxation of a contact's cell in our DFT code, 3 runs (68 to 141 atoms): 84 to 227 s each on 16 vCPUs (AMD EPYC, Intel Xeon).", "r²SCAN single point of a contact's cell in our DFT code (68 atoms): 235 s on 16 vCPUs (Intel Xeon).", "r²SCAN single point of the bulk semiconductor in our DFT code (4 atoms): 23 s on 16 vCPUs (Intel Xeon).", "r²SCAN single points of the bulk references in our DFT code, 3 runs (1 to 4 atoms): 4 to 6 s each on 8 vCPUs (AMD EPYC).", "r²SCAN single points of the bulk references in our DFT code, 2 runs (2 to 3 atoms): 4 to 6 s each on 16 vCPUs (AMD EPYC).", "r²SCAN single point of a contact's cell in our DFT code, 2 runs (108 to 141 atoms): 64 to 390 s each on 32 vCPUs (AMD EPYC, Intel Xeon)."]}